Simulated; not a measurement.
{"formula": "RbBeF3", "space_group": "P2_12_12_1", "property": "band gap", "method": {"name": "HSE06, without phonons or spin–orbit coupling, but for the values that name the coupling", "program": "dft"}, "notes": ["HSE06's band edges were sought on its k-mesh, at points where the ground state's bands lie at or near their edges, and where its own levels pointed to a narrower gap. So a place that symmetry doesn't fix is usually taken from those bands, and is only rough.", "Coordinates of k are in the reciprocal axes of the conventional cell."], "structure": {"cell": {"a": 4.612, "b": 5.71, "c": 12.288}, "sites": [["Rb", "4a", 0.2285, 0.1934, 0.3577], ["Be", "4a", 0.1679, 0.7869, 0.57], ["F", "4a", 0.1705, 0.2761, 0.9593], ["F", "4a", 0.2312, 0.6016, 0.6546], ["F", "4a", 0.237, 0.0366, 0.6018]], "relaxed_in": "r²SCAN", "starting_structure": "a calculated one from the Materials Cloud three-dimensional crystals database, as copied in the data set Massive Atomic Diversity"}, "values": {"band_gap_eV": 9.1, "gap_type": "indirect, but nearly direct", "valence_top_at": "near k = (0.4, 0, 0)", "conduction_bottom_at": "Γ", "least_direct_gap_eV": 9.12, "least_direct_gap_at": "Γ", "band_gap_with_spin_orbit_eV": 9.1}, "ground_state": {"method": "r²SCAN", "program": "dft", "energy_above_hull_meV_per_atom": 0, "band_gap_eV": 7.74, "magnetic_order": "none"}, "notes_on_the_results": {"notes": ["Spin–orbit coupling doesn't change the gap in r²SCAN on this structure, and so is taken not to change HSE06's."], "on_the_method": {"known_error": "In our tests on 19 halides to which it gave over 6 eV, HSE06 was 2 eV narrower than the measured gap on average."}}, "run_times": {"this_property": ["HSE06 single point with band energies (20 atoms, 18 k-points, bands at 7 k-points): 26 s on 16 vCPUs (AMD EPYC).", "r²SCAN+SOC single point with band energies (20 atoms, 36 k-points, with a search for the band edges over many further k-points): 61 s on 16 vCPUs (AMD EPYC).", "Together these used 23 vCPU-minutes.", "Of these, the runs added for a study of the band edges with spin–orbit coupling (methods run: r²SCAN+SOC) used 16 vCPU-minutes.", "A calculation may also rest on runs that weren't added for it."]}}